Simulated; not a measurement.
{"formula": "Ba3Cd2Sb4", "space_group": "C2/m", "property": "Mössbauer parameters", "of": {"nucleus": "121Sb"}, "method": {"name": "r²SCAN+rVV10", "program": "dft", "known_error": "In our tests its isomer shifts missed 16 measured ones by 0.5 mm/s on average, and its quadrupole couplings missed 83 measured ones of various elements, three of them Sb's, by 10% in the median."}, "notes": ["The parameters are for atoms at rest. Velocities are for the γ ray of 37.13 keV. The coupling is eQVzz, for the ground level's tabulated quadrupole moment Q of −543 mb (Stone, IAEA, INDC(NDS)-0833, 2021). A site's number counts its element's sites in the structure's order.", "The isomer shift is against InSb, from the density at the nucleus by a straight line that is fitted to the measured shifts of 16 sites. In our tests that line put InSb itself at +0.47 mm/s, and not at zero. How well it ranks similar crystals hasn't been tested.", "Spin–orbit coupling is left out, which can move the gradients at and beside Sb. In our tests it moved some heavy elements' by next to nothing, and Bi's in Bi₂Se₃ by over half.", "Where the asymmetry is near 1, the signs and Vzz's axis say little."], "caution": "The crystal's structure or ground state is in some doubt; see the notes after the results.", "structure": {"cell": {"a": 17.936, "b": 4.878, "c": 7.725, "beta": 112.17}, "sites": [["Ba", "2a", 0, 0, 0], ["Ba", "4i", 0.1426, 0, 0.5911], ["Cd", "4i", 0.3321, 0, 0.0293], ["Sb", "4i", 0.2074, 0, 0.1954], ["Sb", "4i", 0.4974, 0, 0.3152]], "relaxed_in": "r²SCAN+rVV10", "starting_structure": "a measured one from the Crystallography Open Database"}, "values": {"sites": {"Sb1": {"isomer_shift_mm_per_s": 0.58, "quadrupole_coupling_mm_per_s": 3.87, "Vzz_1e21_V_per_m2": -8.83, "asymmetry": 0.97, "Vzz_axis": "at 76° to its shortest bond (to Cd)"}, "Sb2": {"isomer_shift_mm_per_s": 0.28, "quadrupole_coupling_mm_per_s": -16.08, "Vzz_1e21_V_per_m2": 36.7, "asymmetry": 0.64, "Vzz_axis": "towards a neighbouring Sb"}}, "mean_isomer_shift_mm_per_s": 0.43}, "ground_state": {"method": "r²SCAN+rVV10", "program": "dft", "energy_above_hull_meV_per_atom": 0, "magnetic_order": "none"}, "notes_on_the_results": {"notes": ["By Löwdin's projections, Sb1's valence shell holds 1.65 s and 4.21 p electrons, of which the p orbital along the axis of Vzz holds 1.41 electrons, and the two across it 1.40 each on average; Sb2's valence shell holds 1.58 s and 3.79 p electrons, of which the p orbital along the axis of Vzz holds 0.98 electrons, and the two across it 1.41 each on average. These counts move charge from anions to cations, so they compare only between sites with like neighbours, and to about 0.03 electron. In our tests such counts followed large changes of a gradient, but not always those of about 10%. In a few test crystals an s electron was worth about −19 mm/s of shift, and a p electron +1.", "The remaining notes are on the crystal's structure and ground state.", "The ground state's bands, in r²SCAN+rVV10, touch or overlap only slightly, and that functional can close a real gap."]}, "run_times": {"this_property": ["r²SCAN+rVV10 single point with electric field gradients, 2 runs (9 atoms): 32 s (648 k-points) and 50 s (1,617 k-points) on 16 vCPUs (AMD EPYC).", "r²SCAN+rVV10 single point (9 atoms, 300 k-points): 22 s on 16 vCPUs (AMD EPYC).", "Together these used 28 vCPU-minutes."]}}